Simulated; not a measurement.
{"formula": "LaInS3", "space_group": "Pnma", "property": "electronic permittivity and Born charges", "method": {"name": "HSE06 perturbation theory, with the ions held, on the structure from r²SCAN", "program": "dft", "known_error": "In our tests of HSE06 on 19 crystals without moments, the electronic permittivity was typically 2% from the measured one, and at worst 35% too low."}, "notes": ["The indices and the reflectance, at normal incidence, hold well below the gap and above the vibrations, and the polarisability is by Clausius and Mossotti's relation. A single permittivity is a mean over directions, and the single index and the reflectance follow from the mean electronic permittivity. The principal indices are listed lowest first, and the birefringence is their spread.", "Tensors have x along a and y in the plane of a and b, and a Born tensor is that of the atom at its site's listed position, with a row for each direction of the field. An element's sites are numbered in the structure's order.", "The structure's stability wasn't tested in HSE06.", "The remaining notes are on the crystal's structure and ground state.", "The gap in r²SCAN is typically 20 to 30% too narrow, by our tests."], "caution": "Some of these results are doubtful; see the notes after them.", "values": {"electronic_permittivity": 7.56, "refractive_index": 2.75, "principal_refractive_indices": [2.727, 2.74, 2.78], "birefringence": 0.053, "reflectance_below_the_gap": 0.218, "electronic_polarisability_Å3_per_formula_unit": 18.2, "electronic_permittivity_tensor": [[7.44, 0, 0], [0, 7.73, 0], [0, 0, 7.5]], "born_charges_e": [{"site": "La", "mean": 4.31, "tensor": [[4.27, 0, -0.18], [0, 3.92, 0], [-0.07, 0, 4.75]]}, {"site": "In", "mean": 3.82, "tensor": [[3.65, 0, 0.18], [0, 4.31, 0], [0.12, 0, 3.52]]}, {"site": "S1", "mean": -2.6, "tensor": [[-2.93, 0, 0.33], [0, -2.5, 0], [0.46, 0, -2.38]]}, {"site": "S2", "mean": -2.79, "tensor": [[-2.08, 0, -0.44], [0, -3.32, 0], [-0.28, 0, -2.97]]}, {"site": "S3", "mean": -2.75, "tensor": [[-2.91, 0, -0.42], [0, -2.41, 0], [-0.21, 0, -2.91]]}]}, "structure": {"cell": {"a": 8.061, "b": 4.034, "c": 13.656}, "sites": [["La", "4c", 0.0942, 0.25, 0.1692], ["In", "4c", 0.3387, 0.25, 0.9414], ["S", "4c", 0.1824, 0.25, 0.783], ["S", "4c", 0.3491, 0.25, 0.5118], ["S", "4c", 0.4756, 0.25, 0.1151]], "relaxed_in": "r²SCAN", "starting_structure": "a calculated one from the Open Quantum Materials Database"}, "ground_state": {"method": "r²SCAN", "program": "dft", "energy_above_hull_meV_per_atom": 20, "magnetic_order": "none"}, "notes_on_the_results": {"notes": ["Those differ slightly, which adds to the error of any difference between the runs, and can by itself fail a check.", "The field's first k-mesh was too coarse, so HSE06's response is from a finer one.", "Where the gap without exact exchange is narrow or closed, as it is here, HSE06's electronic permittivity can be far off."]}, "run_times": {"this_property": ["HSE06 single point (20 atoms, 12 k-points): 23 s on 16 vCPUs (AMD EPYC).", "HSE06 DFPT permittivity and Born charges with their ground state (20 atoms, 12 k-points): 16 min on 32 vCPUs (AMD EPYC).", "r²SCAN DFPT permittivity and Born charges with their ground state (20 atoms, 12 k-points): 65 s on 16 vCPUs (AMD EPYC).", "r²SCAN DFPT permittivity and Born charges with their ground state (20 atoms, 36 k-points, further k-points of its own for the field's response): 46 s on 16 vCPUs (AMD EPYC).", "HSE06 DFPT permittivity and Born charges with their ground state (20 atoms, 42 k-points, further k-points of its own for the field's response): 2.5 min on 32 vCPUs (AMD EPYC).", "Together these used 10 vCPU-hours."]}}